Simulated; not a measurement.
{"formula": "Ac3CuMn2O9", "space_group": "P-3m1", "property": "electric field gradients and quadrupole couplings", "method": {"name": "r²SCAN+U (U = 3 eV on Cu and 1.7 eV on Mn)", "program": "dft", "known_error": "In our tests on 74 crystals, none a known magnet or with a U, 83 quadrupole couplings lay typically 10% from the measured ones, but small ones can be far off, and in four salts with nearly degenerate d orbitals Fe's Mössbauer splittings were mostly 1.6 to 3 times too large."}, "notes": ["The gradients are for atoms at rest. Vzz is the tensor's principal value of largest size. A coupling is the size of eQVzz/h, for the isotope's tabulated quadrupole moment Q (Stone, IAEA, INDC(NDS)-0833, 2021). A site's number counts its element's sites in the structure's order.", "We haven't compared a gradient at Ac1 and Ac2 with measurement, so the known error doesn't cover it.", "The gradients are those of the magnetic state, whose order, uneven filling of the orbitals or slight distortion can give a site a gradient or an asymmetry that the structure's symmetry forbids. Where it makes a site's atoms differ, the largest is given. An NQR line leaves out the hyperfine field of that order, which would split it.", "The values leave out spin–orbit coupling.", "The remaining notes are on the crystal's structure and ground state.", "r²SCAN+U can choose the wrong magnetic order, or give one to a crystal that really has none."], "caution": "The crystal's structure or ground state is in some doubt; see the notes after the results.", "values": {"sites": {"Cu": {"Vzz_1e21_V_per_m2": 0.05, "asymmetry": 0.0, "Vzz_axis": "along c", "isotope": "63Cu", "quadrupole_coupling_size_MHz": 0.259, "highest_NQR_line_MHz": 0.129}, "Mn": {"Vzz_1e21_V_per_m2": -0.08, "asymmetry": 0.0, "isotope": "55Mn", "quadrupole_coupling_size_MHz": 0.655, "highest_NQR_line_MHz": 0.197}, "Ac1": {"Vzz_1e21_V_per_m2": -1.92, "asymmetry": 0.0}, "Ac2": {"Vzz_1e21_V_per_m2": 1.37, "asymmetry": 0.0}, "O1": {"Vzz_1e21_V_per_m2": 7.34, "asymmetry": 0.02, "isotope": "17O", "quadrupole_coupling_size_MHz": 4.54, "highest_NQR_line_MHz": 1.36}, "O2": {"Vzz_1e21_V_per_m2": 8.04, "asymmetry": 0.0, "isotope": "17O", "quadrupole_coupling_size_MHz": 4.97, "highest_NQR_line_MHz": 1.49}}}, "structure": {"cell": {"a": 5.573, "c": 6.837}, "sites": [["Cu", "1a", 0, 0, 0], ["Mn", "2d", "1/3", "2/3", 0.3329], ["Ac", "1b", 0, 0, 0.5], ["Ac", "2d", "1/3", "2/3", 0.8388], ["O", "3f", 0.5, 0, 0.5], ["O", "6i", 0.1725, 0.8275, 0.1748]], "relaxed_in": "r²SCAN+U (U = 3 eV on Cu and 1.7 eV on Mn)", "starting_structure": "a calculated one from the Alexandria database"}, "ground_state": {"method": "r²SCAN+U", "program": "dft", "energy_above_hull_meV_per_atom": 3, "magnetic_order": "ferrimagnetic"}, "notes_on_the_results": {"notes": ["By Löwdin's projections, Cu's d orbitals hold 9.46 electrons, and dxy + dx²−y² − (dxz + dyz)/2 − dz² is +0.01, with z along the axis of Vzz. These counts move charge from anions to cations, so they compare only between sites with like neighbours, and to about 0.03 electron. A positive imbalance makes Vzz more positive, but uneven p orbitals, which aren't counted, often outweigh it.", "At Mn, Ac1, Ac2, O1 and O2, a coarser mesh of k-points may change the gradient by up to a quarter, or by 0.04 × 10²¹ V/m² where it is small.", "The remaining notes are on the crystal's structure and ground state.", "The gap depends on the magnetic order: on the k-points of the final runs in r²SCAN+U, an order with opposed spins at +14.9 meV per Mn has a gap of about 0.4 eV, where the given order has none.", "The electrons with a U may settle in several states, and this is the lowest that a search found in this cell.", "The crystal comes out as a metal with its U, which suits insulators: a U favours moments, and an order of charges or orbitals that would open a gap can be missed."]}, "run_times": {"this_property": ["r²SCAN+U single point with electric field gradients, 2 runs (15 atoms, spin-polarised): 23 s (486 k-points) and 86 s (1,152 k-points) on 16 vCPUs (Intel Xeon).", "r²SCAN+U single point (15 atoms, 1,152 k-points, spin-polarised): 1.7 min on 16 vCPUs (Intel Xeon).", "Together these used 56 vCPU-minutes."]}}